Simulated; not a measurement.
{"formula": "K2TlSbCl6", "space_group": "R3", "property": "relaxed structure and formation energy", "method": {"name": "r²SCAN+rVV10", "program": "our DFT code"}, "notes": ["A learned potential took the relaxation's first steps, and DFT finished it. No distortion of lower symmetry was looked for, except any that an order of spins or orbitals brings, so the crystal may be unstable against one.", "The values with spin–orbit coupling rest on a further run, with no atom moved. All the others leave it out. In our tests on six compounds, our DFT code and VASP differed by 0.01 eV per atom on average in the coupling's effect on the formation energy.", "The hull is built from a list of measured and predicted phases of these elements, in the same method. Most of those were relaxed by a learned potential and then loosely by DFT, which in a few left the potential's cell as it was.", "Without spin–orbit coupling, which lowers free atoms of Tl, Pb, Bi and Po, the cohesive energy is too high.", "A label such as K1 counts that element's sites, in the structure's order.", "The formation energy is relative to bcc K, hcp Tl, rhombohedral Sb and Cl₂ molecules.", "Without spin–orbit coupling, the gap in r²SCAN+rVV10 of a halide of Tl or Pb is typically about 10% too narrow.", "With spin–orbit coupling a gap in r²SCAN+rVV10 is usually too narrow, so it needn't be nearer the real one than the gap without."], "structure": {"cell": {"a": 7.738, "c": 18.75}, "sites": [["K", "3a", 0, 0, 0], ["K", "3a", 0, 0, 0.486], ["Tl", "3a", 0, 0, 0.2141], ["Sb", "3a", 0, 0, 0.7046], ["Cl", "9b", 0.0051, 0.388, 0.4437], ["Cl", "9b", 0.0775, 0.6827, 0.2854]], "relaxed_in": "r²SCAN+rVV10", "before_relaxation": {"source": "a calculated one from the Alexandria database", "space_group": "R3", "cell": {"a": 7.75, "c": 20.092}, "sites": [["K", "3a", 0, 0, 0], ["K", "3a", 0, 0, 0.4889], ["Tl", "3a", 0, 0, 0.2063], ["Sb", "3a", 0, 0, 0.6979], ["Cl", "9b", 0.0166, 0.3951, 0.4359], ["Cl", "9b", 0.075, 0.6888, 0.2824]]}}, "values": {"formation_energy_eV_per_atom": -1.584, "energy_above_hull_meV_per_atom": 48, "cohesive_energy_eV_per_atom": 3.07, "band_gap_eV": 2.94, "gap_is_direct": true, "least_direct_gap_eV": 2.94, "density_g_per_cm3": 3.16, "volume_Å3_per_atom": 32.41, "magnetic_order": "none", "formation_energy_with_spin_orbit_eV_per_atom": -1.562, "band_gap_with_spin_orbit_eV": 2.44, "least_direct_gap_with_spin_orbit_eV": 2.46, "dimensions_of_bonding": 3, "is_polar": true, "nearest_neighbours_Å": {"Sb–Cl": 2.6, "K–Cl": 3.09, "Tl–Cl": 3.11}, "neighbours": {"K1": "6 Cl (3 at 3.10 and 3 at 3.19 Å)", "K2": "6 Cl (3 at 3.09 and 3 at 3.22 Å)", "Tl": "6 Cl (3 at 3.11 and 3 at 3.12 Å) [TlCl₆ octahedron, angles 84 to 103°]", "Sb": "6 Cl (3 at 2.60 and 3 at 2.73 Å) [SbCl₆ octahedron, angles 85 to 97°]", "Cl1": "1 Sb at 2.73 Å, 2 K at 3.09 and 3.19 Å and 1 Tl at 3.12 Å", "Cl2": "1 Sb at 2.60 Å, 2 K at 3.10 and 3.22 Å and 1 Tl at 3.11 Å"}, "lowest_mixture_of_other_formulas": [{"formula": "K2SbCl5", "space_group": "P2_1/c", "share_of_atoms": 0.8, "formation_energy_eV_per_atom": -1.736, "structure_is_from": "the Materials Project"}, {"formula": "TlCl", "space_group": "Pm-3m", "share_of_atoms": 0.2, "formation_energy_eV_per_atom": -1.214, "structure_is_from": "the Materials Project"}], "energy_above_that_mixture_meV_per_atom": 48}, "notes_on_the_results": {"notes": ["Through its 6 Cl, Tl shares corners with 6 Sb. Through its 6 Cl, Sb shares corners with 6 Tl. That count leaves out K.", "Another structure of this formula, one from the Materials Project in space group Fm-3m, lies 84 meV per atom above the crystal.", "No moments survive from a start with parallel spins.", "The band gap is direct, at Γ."], "on_the_method": {"known_error": "On compounds with a large volume per atom in our tests, it missed measured formation enthalpies by 0.06 eV per atom and volumes by 1.7% on average. Its competing phases and elements may have used any of our builds. Put on one zero, their energies agreed within 0.13 meV per atom in nine of ten, but about one magnetic run in fifty ended in another state."}}, "run_times": {"relaxation_and_ground_state": ["The learned potential PET-MAD, first guess at the structure, which DFT may not use (10 atoms): 12 s on 4 vCPUs (Intel Xeon).", "Our DFT code, r²SCAN+rVV10 single point, 2 runs (10 atoms, 3×3×3 k-mesh): 11 s and 21 s (spin-polarised) on 4 vCPUs (Intel Xeon).", "Our DFT code, r²SCAN+rVV10 relaxation (10 atoms, 3×3×3 k-mesh, 10 steps): 35 s on 4 vCPUs (Intel Xeon).", "Our DFT code, r²SCAN+rVV10 relaxation (10 atoms, 5×5×5 k-mesh, 2 steps): 12 s on 16 vCPUs (Intel Xeon).", "Our DFT code, r²SCAN+rVV10 single point with band energies (10 atoms, 3×3×3 k-mesh, bands at 46 k-points): 9 s on 16 vCPUs (Intel Xeon).", "Our DFT code, r²SCAN+rVV10 single point with band energies, 3 runs (10 atoms, 3×3×3 k-mesh): from 12 s (bands at 4 k-points) to 17 s (bands at 15 k-points) on 4 vCPUs (Intel Xeon), summing to 42 s.", "Our DFT code, r²SCAN+rVV10+SOC single point with band energies, 2 runs (10 atoms, 3×3×3 k-mesh): 11 s (with a search for the band edges over many further k-points) and 17 s (bands at 10 k-points) on 16 vCPUs (Intel Xeon).", "Together these used 21 vCPU-minutes."]}}